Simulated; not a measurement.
{"formula": "KAuS", "space_group": "Cmcm", "property": "refractive index and optical absorption", "method": {"name": "r²SCAN+rVV10 by independent particles, moved to HSE06's gap, without excitons, local fields, phonons or spin–orbit coupling", "program": "dft", "known_error": "In our tests on 54 crystals with direct gaps over 1.2 eV, it missed the refractive index measured below the gap by 3% on average, while Abbe numbers were about a quarter too high, and absorption near the edge was often only half the measured."}, "notes": ["If p, d or f levels of Au form a band edge, spin–orbit coupling mixes them, which can brighten a weak or forbidden transition, though not one that parity forbids, and can shrink the spread between polarisations.", "The onsets share the error of HSE06's gap. In our tests on 150 semiconductors to which it gave 1 to 4 eV, HSE06 missed the measured gap by 0.3 eV on average, and was up to about 1 eV too narrow in ionic ones.", "Coordinates of k are in the reciprocal axes of the conventional cell.", "The remaining notes are on the crystal's structure and ground state.", "The gap in r²SCAN+rVV10 is typically 20 to 30% too narrow, by our tests.", "With spin–orbit coupling a gap in r²SCAN+rVV10 is usually too narrow, so it needn't be nearer the real one than the gap without."], "caution": "Some of these results are doubtful; see the notes after them.", "structure": {"cell": {"a": 6.237, "b": 7.841, "c": 6.446}, "sites": [["K", "4c", 0, 0.3723, 0.25], ["Au", "4a", 0, 0, 0], ["S", "4c", 0, 0.7872, 0.25]], "relaxed_in": "r²SCAN+rVV10", "starting_structure": "a measured one from the Crystallography Open Database"}, "values": {"refractive_index_at_long_wavelengths": 2.21, "electronic_permittivity": 4.88, "refractive_index_at_589_nm": 2.33, "refractive_index_at_589_nm_by_polarisation": {"along a": 2.06, "along b": 2.37, "along c": 2.53}, "birefringence_at_long_wavelengths": 0.4, "birefringence_at_589_nm": 0.473, "abbe_number": 14, "onset_of_direct_absorption_at_1_per_μm_eV": 3.46, "onset_above_band_gap_eV": 0.47, "onset_of_direct_absorption_at_10_per_μm_eV": 3.7, "direct_absorption_at_589_nm_per_μm": 0, "efficiency_of_an_ideal_solar_cell_0.5_μm_thick_by_direct_absorption_percent": 1.7}, "ground_state": {"method": "r²SCAN+rVV10", "program": "dft", "energy_above_hull_meV_per_atom": 0, "magnetic_order": "none"}, "notes_on_the_results": {"notes": ["Every transition is moved up by 0.63 eV, which makes the least direct gap 3.25 eV, as in HSE06. The band gap in HSE06 is 2.99 eV, and without phonons nothing is absorbed between the two.", "The transition across r²SCAN+rVV10's least direct gap, at a point near k = (0, 0.1, 0), is weak: its Kane energy 2|p|²/m is 0.50 eV, as a mean over polarisations (1.5 along a, 0.00 along b and 0.00 along c). The first transition at that point whose mean Kane energy is 1 eV or more lies 0.51 eV higher.", "Some polarisation reaches 1 per μm at 3.25 eV, and at 3.67 eV all of them do, a spread of 0.42 eV. By axis, it is first reached at 3.25 eV along a, 3.46 eV along b and 3.67 eV along c. In between, the strongest absorption falls back to 2.0 per μm, at 3.48 eV.", "Up to 10 eV, the mean ε₂, smoothed, has peaks of 8.1 at 5.5 eV and 6.1 at 6.6 eV.", "Sunlight (AM1.5G) offers 1.9 mA/cm² above the band gap of 2.99 eV, of which a film 500 nm thick on a mirror, with no reflection at its front, absorbs 0.7 by direct transitions. With only the radiative loss of a perfect absorber with that gap, a film's efficiency would be 1.7%.", "Spin–orbit coupling, which is left out, narrows the least direct gap by 0.17 eV, and may move the onsets by as much.", "The remaining notes are on the crystal's structure and ground state.", "Only estimates put some other structures of this formula higher, so one may still be lower. They rest partly on a stored DFT result in the DFT code's r²SCAN, shifted by a fit to the scale of the DFT code's r²SCAN+rVV10, and partly on a structure that a learned potential relaxed, and DFT didn't."]}, "run_times": {"this_property": ["HSE06 single point with band energies (6 atoms, 64 k-points, bands at 3 k-points): 13 s on 16 vCPUs (AMD EPYC).", "r²SCAN+rVV10 single point with independent-particle optics, 2 runs (6 atoms, 128 k-points): 13 s (1 k-point for the optics, 13 empty bands) and 2.0 min (30 empty bands) on 4 vCPUs (AMD EPYC).", "Together these used 12 vCPU-minutes."]}}